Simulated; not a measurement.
{"defect": "S in place of O", "place": "0.9 Å into the amorphous HfO₂ from interface 2, monolayer MoS₂ over amorphous HfO₂", "stack": "amorphous HfO₂ on monolayer MoS₂", "series": ["S on the O site of amorphous HfO₂ in a stack of amorphous HfO₂ on monolayer MoS₂, by its depth at interface 2, monolayer MoS₂ over amorphous HfO₂"], "model": "The clean cell has 198 atoms and is 12.7 × 11.0 Å in the plane. It repeats 6 Å of monolayer MoS₂ and 13 Å of amorphous HfO₂, with no vacuum. The periodic stack alternates unstrained monolayer MoS₂ with amorphous HfO₂, whose outermost O atoms are 11 Å apart, across van der Waals gaps. One S atom has a weak bond of 2.9 Å to an exposed Hf. The oxide's faces have 2.9 hydroxyl groups per nm². The oxide was melted and quenched alone, between flat walls, on the learned potential NEP89, and then annealed on the learned potential PET-MAD, while a restraint kept the film from polarising along the normal. This one was chosen from 8 that r²SCAN+rVV10 relaxed, by their energies, gaps, built-in fields and odd coordinations. r²SCAN+rVV10 aged it by keeping whichever of 252 local disturbances lowered it without ordering the glass further, and relaxed its atoms and its period. It is one model of many possible local structures.", "method": "Plane-wave PAW DFT in our DFT code, with waves that fade out about a cutoff of 510 eV and end at 561, the one k-point (¼, ¼, ¼) and 0.01 eV of Gaussian smearing. The meta-GGA r²SCAN and the screened hybrid HSE06 each relaxed all the atoms, at a fixed lattice. In this stack r²SCAN has rVV10 and HSE06 has D3(BJ), and the others have no dispersion. In the model that corrects for periodic images, the sheet has its bulk crystal's permittivities over one layer's spacing, and a further 0.6 Å of vacuum, with smoothed edges, parts it from the insulator on each side. That width was fitted to the far atoms' potentials in 58 charged states of such stacks with glasses, and in five with h-BN. The learned potential PET-MAD, which knows no charge, relaxed 42 starts near this site and proposed 17 forms. Rough neutral single points, and then the relaxed states' orbitals, suggested which charges could be stable with the Fermi level between about -0.9 and 3.7 eV on HSE06's scale below. No charge past ±4 was tried, nor past ±2 in a cell that differs from the clean one only by an O atom or an added H. This case is an exception, as its search went on to +6. r²SCAN relaxed the likeliest forms, and some that were built by rule, with the charge +6, +4, +3, +2, +1 or 0. In each charge that it held, it also relaxed any new form among the lowest two that another learned potential found from those forms and 32 or more distortions. That search had two rounds, whose starts and forms are counted together, repeats included. The second had more and other distortions, and handed up to twice as many forms to r²SCAN. In the end each charge's Gaussian was moved across the layers from the defect's centre, by its fitted dipole over that charge and by 4 Å at most. The dipole was fitted again there, and that correction is the one used unless it gave a lower energy. The forms were then ranked again. HSE06 relaxed the lowest of them and further starts, with the charge +6, +4, +3, +2, +1 or 0. Each charge's lowest state was then solved again, in every functional, with a free spin and a search for lower electronic states. A charge counts only if it stays at the defect. Its periodic images are removed by this study's own solution of Komsa and Pasquarello's model, with a Gaussian charge and a fitted dipole between layers of calculated permittivity, lined up at the far atoms. As a check, HSE06 relaxed each state again in a cell of twice the area, without that search. A layer's band edges are calculated apart, in the same functional on a k-mesh, and lined up by the potential at its inner atoms. They are the bulk material's, and lack a thin layer's confinement, though a monolayer's are those of the lone sheet. A crystal's have r²SCAN's shift from spin–orbit coupling, which nothing else has, and a glass's lie in the tails of its bands. No energy has vibrations or temperature.", "known_errors": "Against 10 measured levels of dangling bonds at Si and SiC under SiO₂, HSE06 was 0.58 eV off on average (28% of the gap). That failed our check, as it did no better between like cases than predicting no change. On Si its +1/0 levels were on average 0.31 eV too low (28%), and its 0/−1 levels 0.13 eV too high (12%). On SiC those of a C adatom over a second-layer C, which may not be the measured centre, were 2.01 eV too high (62%). Against 46 measured levels of main-group defects in bulk crystals, placed in the middle of such stacks' channels, HSE06 gave a value for 43, and was 0.13 eV off on average (7% of the gap). That missed our marks, but beat predicting no change between like cases. Against 24 measured levels of transition metals placed likewise, HSE06 was 0.18 eV off on average (13% of the gap). That passed our check. Against 9 measured levels in insulators, which are less surely assigned, HSE06 gave a value for 7, and was 0.54 eV off on average (8% of the insulator's calculated gap), mostly too low. That missed our marks, but beat predicting no change between like cases. Against 36 measured valence offsets at insulators, HSE06 was 0.73 eV off on average (36% of their size), mostly too low. That missed our marks, but beat predicting no change between like cases. HSE06's isotropic hyperfine couplings were a median of 22% from 9 measured ones. That missed our marks, but beat predicting no change between like cases. A 4×4 k-mesh moved r²SCAN's formation energies of seven defects by up to 0.03 eV (about 1%) in a stack on Si that is 12 Å wide, and a Si vacancy's by 0.18 eV (about 5%) in one of 11 Å. The search for forms had one round unless the method says two, and it can miss a lower one, above all in a glass. After one round, a harder search put some charge over 0.1 eV lower in r²SCAN in 18 of 70 random defects, by 0.55 eV on average (19% of those formation energies) and up to 1.3. After two, a third round did so in 8 of 50 others, by 0.47 eV on average (23% of those formation energies) and up to 1.0. A state with fewer than two unpaired electrons had our DFT code's light search for lower electronic states, and its standard one lowered none of 180 such states. In 139 defects, VASP's r²SCAN levels on the same structures differed by 0.02 eV on average (0.8% of the first layer's HSE06 gap).", "notes": ["In r²SCAN charge +3 lies 0.11 eV lower, by its relaxation alone, once the defect has moved to a site nearby, which isn't counted here.", "In r²SCAN charge +2 lies 0.55 eV lower, by its relaxation alone, once the defect has moved to a site nearby, which isn't counted here.", "In HSE06 these atoms have left their sites in the clean stack, by up to 3.1 Å: in charge +6, S199, O150 and O165; in charge +4, O165; in charge +3 and +2, S199 and O165; in charge +1, S199. The energies and levels of such a charge include that rearrangement.", "In charge +1 the atoms ended in different forms in HSE06 and r²SCAN, so part of their difference is one of structure.", "In HSE06's charge +6 and +2 the stack has rebonded well beyond the defect, and an atom over 5 Å away has moved by over 1 Å. Its energy and levels include that rearrangement.", "A cell of twice the area moves HSE06's energy of charge +4 by -0.65 eV and +2 by -0.21 eV, so the values aren't converged to better than that.", "In a cell of twice the area, charge +4 relaxed to other bonds, which is part of its change there.", "In HSE06's charge +6 and +3 the atoms that have moved or rebonded reach nearly or right across the cell, so that form may need its own periodic images. ", "In HSE06 the far atoms' potential fits the model of charge +6 poorly, so its correction is less sure.", "The defect may have further levels in its own layer's wider gap, since a charge whose orbital lies in the bands of monolayer MoS₂ can't be kept on it here."], "conventions": "Edges, levels and orbitals count from each functional's own valence edge of monolayer MoS₂, where that layer comes nearest to the defect. A formation energy has the Fermi level there, and exchanges atoms with orthorhombic S₈ and O₂ molecules. A solid element has its r²SCAN structure, a dense k-mesh, and no spin unless it's Cr, Mn, Fe, Co or Ni. Atoms keep their numbers in the clean stack. The near atoms' places count from the defect's centre, with z across the layers. Each is at its periodic image nearest that, so a bond may cross the cell's edge. An IAO charge is an atom's charge in our DFT code's intrinsic atomic orbitals. A distortion leaves out any shift of the whole sheet against the film.", "the_site_in_the_clean_stack_in_HSE06": {"atoms": [{"atom": "O149", "bonds_angstrom": ["Hf 2.026", "Hf 2.107", "Hf 2.238"], "bond_angles_degrees": [90.2, 101.1, 106.6], "iao_charge": -0.79}]}, "band_edges_eV": {"HSE06": {"monolayer MoS₂": {"valence": 0.0, "conduction": 2.12}, "amorphous HfO₂": {"valence": -0.91, "conduction": 4.65}}, "HISS": {"monolayer MoS₂": {"valence": 0.0, "conduction": 2.14}, "amorphous HfO₂": {"valence": -1.33, "conduction": 5.03}}, "TASK": {"monolayer MoS₂": {"valence": 0.0, "conduction": 1.76}, "amorphous HfO₂": {"valence": -0.41, "conduction": 4.91}}, "r²SCAN": {"monolayer MoS₂": {"valence": 0.0, "conduction": 1.73}, "amorphous HfO₂": {"valence": -0.5, "conduction": 3.92}}}, "lowest held charges as the Fermi level rises through the gap of monolayer MoS₂": {"HSE06": ["+6", "+2", "0"], "HISS": ["+6", "+2", "0"], "TASK": ["+6", "+2", "0"], "r²SCAN": ["+6", "+2", "0"]}, "charge_transition_levels": [{"charges": "+6/+4", "eV": {"HSE06": 1.98, "HISS": 2.14, "TASK": 1.71, "r²SCAN": 1.5}, "against monolayer MoS₂": {"in the gap": ["HSE06", "HISS", "TASK", "r²SCAN"]}, "in_HSE06": {"both_charges_can_be_the_lowest": false, "mass_weighted_distortion_angstrom_root_u": 23.4, "note": "The two charges differ in their bonds, so the distortion and any relaxation energy include that rebonding, which may have a barrier.", "from the edges of monolayer MoS₂, eV": {"over_valence": 1.98, "under_conduction": 0.14}, "from the edges of amorphous HfO₂, eV": {"over_valence": 2.89, "under_conduction": 2.67}}}, {"charges": "+6/+2", "eV": {"HSE06": 1.37, "HISS": 1.47, "TASK": 1.08, "r²SCAN": 0.93}, "against monolayer MoS₂": {"in the gap": ["HSE06", "HISS", "TASK", "r²SCAN"]}, "in_HSE06": {"both_charges_can_be_the_lowest": true, "mass_weighted_distortion_angstrom_root_u": 37.5, "note": "The two charges differ in their bonds, so the distortion and any relaxation energy include that rebonding, which may have a barrier.", "from the edges of monolayer MoS₂, eV": {"over_valence": 1.37, "under_conduction": 0.75}, "from the edges of amorphous HfO₂, eV": {"over_valence": 2.27, "under_conduction": 3.28}}}, {"charges": "+4/+3", "eV": {"HSE06": 1.48, "HISS": 1.56, "TASK": 1.58, "r²SCAN": 1.11}, "against monolayer MoS₂": {"in the gap": ["HSE06", "HISS", "TASK", "r²SCAN"]}, "in_HSE06": {"both_charges_can_be_the_lowest": false, "mass_weighted_distortion_angstrom_root_u": 27.4, "note": "The two charges differ in their bonds, so the distortion and any relaxation energy include that rebonding, which may have a barrier.", "from the edges of monolayer MoS₂, eV": {"over_valence": 1.48, "under_conduction": 0.64}, "from the edges of amorphous HfO₂, eV": {"over_valence": 2.39, "under_conduction": 3.16}}}, {"charges": "+3/+2", "eV": {"HSE06": 0.02, "HISS": 0.05, "TASK": -0.69, "r²SCAN": -0.39}, "against monolayer MoS₂": {"in the gap": ["HSE06", "HISS"], "under the valence edge": ["TASK", "r²SCAN"]}, "in_HSE06": {"both_charges_can_be_the_lowest": false, "mass_weighted_distortion_angstrom_root_u": 24.3, "note": "The two charges differ in their bonds, so the distortion and any relaxation energy include that rebonding, which may have a barrier.", "from the edges of monolayer MoS₂, eV": {"over_valence": 0.02, "under_conduction": 2.1}, "from the edges of amorphous HfO₂, eV": {"over_valence": 0.93, "under_conduction": 4.62}, "at the fixed atoms of charge +3": {"vertical_level_eV": 1.49, "relaxation_energy_eV": 1.47}}}, {"charges": "+2/+1", "eV": {"HSE06": 2.05, "HISS": 2.2, "TASK": 2.01, "r²SCAN": 1.48}, "against monolayer MoS₂": {"in the gap": ["HSE06", "r²SCAN"], "over the conduction edge": ["HISS", "TASK"]}, "in_HSE06": {"both_charges_can_be_the_lowest": false, "note": "The two charges differ in their bonds, so the distortion and any relaxation energy include that rebonding, which may have a barrier.", "from the edges of monolayer MoS₂, eV": {"over_valence": 2.05, "under_conduction": 0.07}, "from the edges of amorphous HfO₂, eV": {"over_valence": 2.96, "under_conduction": 2.6}, "at the fixed atoms of charge +1": {"vertical_level_eV": 0.45}, "eV in a cell of twice the area": 2.25}}, {"charges": "+2/0", "eV": {"HSE06": 1.49, "HISS": 1.59, "TASK": 1.39, "r²SCAN": 1.11}, "against monolayer MoS₂": {"in the gap": ["HSE06", "HISS", "TASK", "r²SCAN"]}, "in_HSE06": {"both_charges_can_be_the_lowest": true, "mass_weighted_distortion_angstrom_root_u": 20.0, "note": "The two charges differ in their bonds, so the distortion and any relaxation energy include that rebonding, which may have a barrier.", "from the edges of monolayer MoS₂, eV": {"over_valence": 1.49, "under_conduction": 0.63}, "from the edges of amorphous HfO₂, eV": {"over_valence": 2.4, "under_conduction": 3.16}}}, {"charges": "+1/0", "eV": {"HSE06": 0.93, "HISS": 0.98, "TASK": 0.78, "r²SCAN": 0.73}, "against monolayer MoS₂": {"in the gap": ["HSE06", "HISS", "TASK", "r²SCAN"]}, "in_HSE06": {"both_charges_can_be_the_lowest": false, "mass_weighted_distortion_angstrom_root_u": 11.3, "note": "The two charges differ in their bonds, so the distortion and any relaxation energy include that rebonding, which may have a barrier.", "from the edges of monolayer MoS₂, eV": {"over_valence": 0.93, "under_conduction": 1.19}, "from the edges of amorphous HfO₂, eV": {"over_valence": 1.84, "under_conduction": 3.72}, "at the fixed atoms of charge +1": {"vertical_level_eV": 1.72, "relaxation_energy_eV": 0.79}, "eV in a cell of twice the area": 0.95}}], "U = E(q+1) + E(q−1) − 2E(q), in eV, by q": {"+3": {"HSE06": -1.46, "HISS": -1.51, "TASK": -2.28, "r²SCAN": -1.5}, "+2": {"HSE06": 2.03, "HISS": 2.15, "TASK": 2.7, "r²SCAN": 1.87}, "+1": {"HSE06": -1.12, "HISS": -1.23, "TASK": -1.23, "r²SCAN": -0.75}}, "charge_states": [{"charge": "+6", "formation_energy_eV": {"HSE06": -6.16, "HISS": -6.43, "r²SCAN": -3.3}, "in_HSE06": {"net_spin_moment_mu_B": 0, "atoms": [{"atom": "S199", "bonds_angstrom": {"O165": 1.521, "O158": 1.568, "O146": 1.577}, "bond_angles_degrees": [96.5, 101.2, 105.5], "iao_charge": 1.66}, {"atom": "Hf49", "bonds_angstrom": {"O131": 1.974, "O96": 2.033, "O152": 2.043, "O134": 2.095, "O189": 2.265, "O109": 2.412, "O142": 2.661}, "iao_charge": 1.58, "iao_charge_in_the_clean_stack": 1.61}, {"atom": "O115", "bonds_angstrom": {"Hf72": 2.034, "Hf87": 2.17, "Hf57": 2.39, "Hf62": 2.433}, "bond_angles_degrees": [94.8, 96.4, 97.4, 101.0, 120.6, 136.5], "iao_charge": -0.81, "iao_charge_in_the_clean_stack": -0.8}, {"atom": "Hf57", "bonds_angstrom": {"O185": 1.977, "O114": 2.037, "O150": 2.06, "O154": 2.096, "O133": 2.203, "O115": 2.39}, "iao_charge": 1.61, "iao_charge_in_the_clean_stack": 1.56}, {"atom": "O158", "bonds_angstrom": {"S199": 1.568, "Hf90": 2.116, "Hf66": 2.455}, "bond_angles_degrees": [92.9, 94.5, 129.1], "iao_charge": -0.8, "iao_charge_in_the_clean_stack": -0.79}, {"atom": "Hf59", "bonds_angstrom": {"O99": 1.949, "O167": 2.046, "O120": 2.061, "O132": 2.156, "O113": 2.168, "O155": 2.358}, "iao_charge": 1.6, "iao_charge_in_the_clean_stack": 1.55}, {"atom": "O180", "bonds_angstrom": {"Hf56": 2.127, "Hf93": 2.164, "Hf84": 2.235, "Hf88": 2.274}, "bond_angles_degrees": [91.2, 94.2, 102.7, 105.2, 112.4, 149.4], "iao_charge": -0.79, "iao_charge_in_the_clean_stack": -0.82}, {"atom": "Hf61", "bonds_angstrom": {"O177": 2.061, "O163": 2.067, "O147": 2.096, "O182": 2.1, "O175": 2.147, "O123": 2.166, "O184": 2.274}, "iao_charge": 1.49, "iao_charge_in_the_clean_stack": 1.5}], "new_bonds_angstrom": {"Hf49–O142": 2.66, "Hf52–O143": 2.29, "Hf57–O115": 2.39, "Hf58–O159": 2.33, "Hf61–O184": 2.27, "Hf62–O109": 2.55, "Hf62–O115": 2.43, "Hf63–O168": 2.79, "Hf64–O119": 2.3, "Hf66–O158": 2.45, "Hf68–O156": 2.07, "Hf71–O104": 2.32, "Hf78–O114": 2.25, "Hf84–O180": 2.24, "Hf90–O147": 2.35, "Hf90–O150": 2.14, "Hf90–O184": 2.3, "Hf93–O130": 2.44, "O146–S199": 1.58, "O158–S199": 1.57, "O165–S199": 1.52}, "broken_bonds_angstrom": {"Hf49–O115": 3.65, "Hf57–O158": 3.46, "Hf59–O180": 3.48, "Hf61–O165": 3.99, "Hf64–O184": 3.64, "Hf71–O150": 3.91, "Hf76–O147": 3.14, "Hf78–O150": 4.13, "Hf79–O120": 3.15, "Hf82–O146": 3.09, "Hf85–O158": 4.72, "Hf90–O165": 3.31, "Hf93–O104": 2.83}, "largest_move_of_a_host_atom_angstrom": {"within 5 Å": 2.61, "beyond": 1.68}, "included_correction_for_periodic_images_eV": 1.38, "near_atoms_angstrom": {"O158": [0.54, 0.57, -0.15], "S199": [-0.76, -0.01, 0.52], "O146": [-0.9, -1.26, -0.43], "O165": [-1.89, 0.87, 0.02], "Hf66": [0.6, -1.12, -1.93], "O184": [-0.79, 0.73, -2.43], "Hf90": [0.74, 2.17, -1.51], "S3": [0.86, -1.01, 2.58], "O154": [2.58, -1.43, -1.16], "O133": [1.7, 0.44, -2.65], "Hf68": [-2.74, 0.05, -1.69], "S5": [-0.72, 1.8, 2.58], "S31": [-2.37, -0.99, 2.58], "O150": [2.83, 2.11, -1.07], "S11": [2.4, 1.75, 2.52], "O147": [-1.27, 3.37, -1.71], "Hf57": [3.65, 0.3, -1.65], "O125": [-3.79, -1.52, -0.68], "O140": [1.29, 4.04, -0.89], "O123": [0.58, 2.59, -3.46], "Hf61": [-1.58, 2.52, -3.6], "O177": [-3.16, 1.24, -3.31], "Hf87": [3.57, -3.22, -1.71], "O185": [4.14, 0.77, -3.51], "O175": [-0.9, 1.47, -5.34], "O115": [4.81, -1.61, -2.49], "O114": [5.56, 0.61, -1.02], "Hf62": [-5.77, -1.05, -1.43], "O163": [-3.08, 3.93, -3.51], "O131": [-5.01, -2.86, -2.27], "O189": [-4.21, -4.74, -0.47], "O109": [5.59, -3.07, -0.62], "O182": [-0.97, 4.06, -4.89], "O142": [-3.35, -4.74, -2.84], "Hf84": [-4.72, 0.82, -4.68], "Hf72": [5.26, -0.86, -4.32], "O96": [-5.25, 4.44, -2.11], "O152": [4.83, -5.07, -2.13], "Hf49": [-5.87, -4.62, -2.0], "Hf56": [-3.02, -0.57, -7.29], "O180": [-4.89, 0.35, -6.86], "O132": [-2.29, 1.09, -8.11], "O113": [-2.99, 3.27, -7.41], "O134": [-6.06, -4.83, -4.08], "Hf93": [6.31, -1.16, -7.26], "O155": [-4.2, 0.74, 8.74], "O99": [-2.06, 2.92, 9.1], "Hf88": [-6.33, 2.09, -7.16], "Hf59": [-3.51, 2.39, -9.32], "O120": [-5.5, 1.96, -9.0], "O167": [-4.11, 4.34, -9.38]}}, "higher_forms_without_the_electronic_search": {"r²SCAN": [{"eV_higher": 1.95, "net_spin_moment_mu_B": 0, "new_bonds_angstrom": {"Hf58–O159": 2.37, "Hf61–O184": 2.65, "Hf62–O109": 2.33, "Hf62–O115": 2.29, "Hf64–O119": 2.41, "Hf68–O156": 2.0, "Hf71–O104": 2.15, "Hf84–O180": 2.21, "Hf90–O147": 2.12, "Hf90–O184": 2.19, "Hf91–O185": 2.72, "Hf93–O130": 2.29, "O133–S199": 1.57, "O146–S199": 1.57, "O165–S199": 1.58}, "broken_bonds_angstrom": {"Hf49–O115": 3.23, "Hf57–O133": 3.5, "Hf59–O180": 3.52, "Hf61–O165": 3.87, "Hf64–O184": 3.67, "Hf68–O146": 3.06, "Hf68–O184": 3.26, "Hf76–O147": 3.27, "Hf79–O120": 3.13, "Hf82–O146": 3.17, "Hf85–O150": 2.96, "Hf90–O165": 2.95, "Hf91–O133": 4.52, "Hf93–O104": 3.1}}]}}, {"charge": "+4", "formation_energy_eV": {"HSE06": -2.2, "HISS": -2.15, "r²SCAN": -0.29}, "in_HSE06": {"net_spin_moment_mu_B": 0, "atoms": [{"atom": "S199", "bonds_angstrom": {"O165": 1.606, "O146": 1.607}, "bond_angles_degrees": [102.5], "iao_charge": 0.85}, {"atom": "Hf61", "bonds_angstrom": {"O177": 2.059, "O163": 2.062, "O182": 2.071, "O147": 2.079, "O123": 2.105, "O175": 2.128, "O184": 2.46}, "iao_charge": 1.47, "iao_charge_in_the_clean_stack": 1.5}, {"atom": "O165", "bonds_angstrom": {"S199": 1.606, "Hf68": 2.184, "Hf90": 2.379}, "bond_angles_degrees": [86.5, 107.2, 108.1], "iao_charge": -0.76, "iao_charge_in_the_clean_stack": -0.78}, {"atom": "Hf64", "bonds_angstrom": {"O188": 1.98, "O164": 2.04, "O153": 2.041, "O103": 2.054, "O122": 2.069, "O119": 2.599}, "iao_charge": 1.59, "iao_charge_in_the_clean_stack": 1.58}, {"atom": "O184", "bonds_angstrom": {"Hf68": 2.158, "Hf90": 2.246, "Hf66": 2.374, "Hf61": 2.46, "Hf91": 2.465}, "iao_charge": -0.84, "iao_charge_in_the_clean_stack": -0.79}, {"atom": "Hf76", "bonds_angstrom": {"O117": 1.909, "O140": 2.008, "O136": 2.094, "O181": 2.153, "O135": 2.155}, "iao_charge": 1.6, "iao_charge_in_the_clean_stack": 1.6}, {"atom": "O147", "bonds_angstrom": {"Hf61": 2.079, "Hf81": 2.088, "Hf90": 2.355}, "bond_angles_degrees": [90.0, 103.7, 165.1], "iao_charge": -0.8, "iao_charge_in_the_clean_stack": -0.76}, {"atom": "Hf82", "bonds_angstrom": {"O142": 2.055, "O131": 2.062, "O125": 2.085, "O103": 2.088, "O136": 2.212, "O189": 2.234}, "iao_charge": 1.65, "iao_charge_in_the_clean_stack": 1.57}], "new_bonds_angstrom": {"Hf52–O143": 2.58, "Hf61–O184": 2.46, "Hf64–O119": 2.6, "Hf68–O156": 2.16, "Hf78–O114": 2.32, "Hf90–O147": 2.35, "Hf90–O184": 2.25, "O146–S199": 1.61, "O165–S199": 1.61}, "broken_bonds_angstrom": {"Hf61–O165": 3.78, "Hf64–O184": 3.53, "Hf76–O147": 3.29, "Hf82–O146": 3.26}, "largest_move_of_a_host_atom_angstrom": {"within 5 Å": 1.55, "beyond": 1.04}, "included_correction_for_periodic_images_eV": 0.84, "near_atoms_angstrom": {"S199": [-0.25, 0.08, 0.34], "O146": [-0.65, -1.25, -0.45], "O165": [-1.33, 1.14, -0.18], "Hf66": [0.76, -1.13, -1.99], "Hf90": [0.43, 2.12, -1.43], "O184": [-0.77, 0.59, -2.55], "S3": [1.08, -1.0, 2.6], "Hf68": [-2.64, 0.12, -1.6], "O133": [1.67, 0.61, -2.6], "S5": [-0.51, 1.8, 2.59], "O158": [2.51, 2.09, -0.78], "O154": [2.81, -1.37, -1.44], "S31": [-2.14, -0.97, 2.54], "O103": [-2.32, -1.67, -2.65], "O135": [1.0, -3.17, -2.05], "O125": [-3.63, -1.39, -0.54], "O147": [-1.59, 3.3, -1.72], "Hf57": [3.64, 0.64, -1.68], "S11": [2.62, 1.76, 2.58], "O119": [0.37, -1.37, -3.98], "O140": [1.02, 4.0, -0.94], "O123": [0.35, 2.64, -3.39], "Hf91": [0.66, 0.67, -4.56], "Hf82": [-3.08, -3.19, -1.44], "O177": [-3.17, 1.13, -3.27], "Hf61": [-1.74, 2.56, -3.66], "O136": [-1.61, -4.77, -0.96], "Hf76": [0.42, -5.12, -1.33], "Hf64": [-2.08, -1.91, -4.68], "O175": [-1.05, 1.43, -5.32], "O181": [2.52, -4.99, -0.86], "O164": [-1.1, -3.64, -4.22], "Hf81": [-3.18, 4.64, -1.57], "O131": [-5.03, -2.81, -2.0], "O163": [-3.26, 3.95, -3.55], "O122": [-3.47, -0.51, -5.31], "O117": [0.49, 5.49, -3.19], "O142": [-3.34, -4.68, -2.83], "O189": [-4.34, -4.76, -0.48], "O182": [-1.16, 4.03, -5.0], "O153": [-1.31, -1.42, -6.51], "O188": [-3.44, -3.29, -5.07]}}, "change of HSE06's formation energy in a cell of twice the area, eV": -0.65, "higher_forms_without_the_electronic_search": {"r²SCAN": [{"eV_higher": 0.61, "net_spin_moment_mu_B": 0, "new_bonds_angstrom": {"S16–S199": 2.24, "Hf49–O142": 2.17, "Hf82–S199": 2.82, "Hf90–O147": 2.46, "O146–S199": 1.58}, "broken_bonds_angstrom": {"Hf49–O189": 3.34, "Hf61–O165": 3.65, "Hf76–O147": 3.03, "Hf80–O142": 3.1, "Hf82–O146": 3.22}}, {"eV_higher": 0.65, "net_spin_moment_mu_B": 0, "new_bonds_angstrom": {"Hf49–O142": 2.15, "Hf68–O97": 2.21, "Hf68–O147": 2.12, "Hf68–O156": 2.14, "Hf90–O147": 2.09, "O146–S199": 1.63, "O165–S199": 1.66}, "broken_bonds_angstrom": {"Hf49–O189": 3.44, "Hf61–O165": 3.94, "Hf68–O103": 3.59, "Hf68–O146": 3.82, "Hf68–O184": 3.75, "Hf76–O147": 3.67, "Hf78–O97": 2.96, "Hf80–O142": 3.23, "Hf81–O147": 3.06, "Hf82–O136": 3.27}}, {"eV_higher": 0.74, "net_spin_moment_mu_B": 0, "new_bonds_angstrom": {"Hf49–O142": 2.25, "Hf90–O147": 2.65, "O146–S199": 1.65, "O165–S199": 1.7}, "broken_bonds_angstrom": {"Hf61–O165": 3.36, "Hf80–O142": 2.92, "Hf82–O146": 3.46}}, {"eV_higher": 1.03, "net_spin_moment_mu_B": 0, "new_bonds_angstrom": {"S3–S199": 2.14, "Hf49–O142": 2.22, "Hf90–S199": 2.9, "O146–S199": 1.62}, "broken_bonds_angstrom": {"Hf80–O142": 2.95, "Hf82–O146": 3.54}}]}}, {"charge": "+3", "formation_energy_eV": {"HSE06": -0.71, "HISS": -0.59, "r²SCAN": 0.82}, "in_HSE06": {"net_spin_moment_mu_B": 1, "atoms": [{"atom": "S199", "bonds_angstrom": {"O146": 1.61, "Hf82": 2.766}, "bond_angles_degrees": [86.3], "iao_charge": 0.33}, {"atom": "Hf49", "bonds_angstrom": {"O131": 2.095, "O96": 2.124, "O115": 2.129, "O152": 2.167, "O142": 2.174, "O109": 2.212, "O134": 2.234}, "iao_charge": 1.6, "iao_charge_in_the_clean_stack": 1.61}, {"atom": "O189", "bonds_angstrom": {"H196": 0.958, "Hf81": 2.132, "Hf82": 2.15}, "bond_angles_degrees": [95.0, 121.0, 130.1], "iao_charge": -0.77, "iao_charge_in_the_clean_stack": -0.79}, {"atom": "Hf61", "bonds_angstrom": {"O147": 2.029, "O182": 2.046, "O123": 2.054, "O177": 2.078, "O163": 2.101, "O175": 2.229}, "iao_charge": 1.5, "iao_charge_in_the_clean_stack": 1.5}, {"atom": "O165", "bonds_angstrom": {"Hf90": 1.934, "Hf68": 1.978}, "bond_angles_degrees": [132.2], "iao_charge": -0.73, "iao_charge_in_the_clean_stack": -0.78}, {"atom": "Hf76", "bonds_angstrom": {"O117": 1.921, "O140": 2.009, "O136": 2.043, "O135": 2.097, "O181": 2.194}, "iao_charge": 1.56, "iao_charge_in_the_clean_stack": 1.6}, {"atom": "O147", "bonds_angstrom": {"Hf61": 2.029, "Hf81": 2.14, "Hf90": 2.475}, "bond_angles_degrees": [93.6, 105.2, 161.2], "iao_charge": -0.81, "iao_charge_in_the_clean_stack": -0.76}, {"atom": "Hf80", "bonds_angstrom": {"O187": 1.937, "O164": 2.064, "O112": 2.134, "O182": 2.138, "O188": 2.158, "O163": 2.248}, "iao_charge": 1.58, "iao_charge_in_the_clean_stack": 1.58}], "new_bonds_angstrom": {"Hf49–O142": 2.17, "Hf82–S199": 2.77, "Hf90–O147": 2.48, "O146–S199": 1.61}, "broken_bonds_angstrom": {"Hf49–O189": 3.39, "Hf61–O165": 3.51, "Hf76–O147": 2.99, "Hf80–O142": 3.07, "Hf82–O146": 3.11}, "largest_move_of_a_host_atom_angstrom": {"within 5 Å": 1.3, "beyond": 0.96}, "hirshfeld_spins": {"S199": 0.54, "O146": 0.15, "O136": 0.09}, "hyperfine_couplings_MHz": [{"atom": "S199", "isotope": "S-33", "isotropic": 45.7, "principal_values": [-23.3, -18.8, 179.2]}, {"atom": "O146", "isotope": "O-17", "isotropic": -29.8, "principal_values": [-84.1, -2.9, -2.4]}, {"atom": "O136", "isotope": "O-17", "isotropic": -44.3, "principal_values": [-73.3, -30.0, -29.6]}, {"atom": "S16", "isotope": "S-33", "isotropic": 46.8, "principal_values": [42.1, 43.5, 54.8]}], "localised_orbitals": [{"eV": -1.37, "spin": "down", "filling": 1.0, "share_on_the_near_atoms": 0.4, "largest_shares": {"S199": 0.24, "O146": 0.07, "O99": 0.06, "O128": 0.06}}, {"eV": 1.37, "spin": "down", "filling": 0.0, "share_on_the_near_atoms": 0.82, "largest_shares": {"S199": 0.47, "O146": 0.13, "O136": 0.08}}], "included_correction_for_periodic_images_eV": 0.36, "near_atoms_angstrom": {"O165": [-0.76, 1.0, -0.78], "O146": [-0.56, -1.57, -0.84], "Hf90": [0.65, 2.15, -1.43], "Hf68": [-2.12, -0.09, -1.7], "S3": [0.61, -0.86, 2.55], "Hf66": [1.01, -1.38, -2.21], "S199": [-0.81, -2.8, 0.17], "O133": [1.65, 0.53, -2.44], "S5": [-0.95, 1.9, 2.56], "O184": [-0.74, -0.44, -3.3], "O158": [2.66, 2.03, -0.7], "O125": [-3.51, -0.97, -0.52], "O154": [2.94, -1.58, -1.57], "S31": [-2.54, -0.84, 2.59], "S11": [2.19, 1.88, 2.54], "Hf57": [3.71, 0.48, -1.57], "O147": [-1.4, 3.48, -1.85], "O123": [0.34, 2.41, -3.44], "O135": [1.2, -3.4, -2.21], "O140": [1.18, 3.98, -0.85], "O177": [-2.93, 1.17, -3.08], "Hf82": [-3.27, -3.07, -1.07], "Hf61": [-1.68, 2.71, -3.71], "O136": [-1.51, -4.82, -1.42], "Hf76": [0.49, -5.23, -1.48], "O164": [-0.89, -3.58, -4.25], "O175": [-0.98, 1.41, -5.38], "O181": [2.62, -5.1, -0.96], "Hf81": [-3.05, 4.81, -1.55], "O131": [-5.27, -2.77, -1.02], "O189": [-3.58, -4.88, 0.05], "O117": [0.67, 5.32, -3.34], "O142": [-3.9, -4.37, -2.48], "O163": [-3.09, 4.25, -3.59], "O109": [5.18, -3.94, -0.57], "O182": [-1.03, 4.01, -5.15], "H196": [-4.27, -5.11, 0.67], "O115": [5.31, -2.85, -2.97], "O188": [-3.28, -3.36, -5.01], "Hf80": [-2.09, -5.15, -4.83], "O96": [-5.34, 4.67, -2.13], "O152": [4.78, -5.41, -2.4], "Hf49": [-6.05, -4.31, -2.19], "O187": [-1.57, -4.83, -6.67], "O112": [-3.91, 5.23, -5.77], "O134": [-6.02, -4.91, -4.34]}}, "higher_forms_without_the_electronic_search": {"r²SCAN": [{"eV_higher": 0.17, "net_spin_moment_mu_B": 1, "new_bonds_angstrom": {"Hf49–O142": 2.22, "Hf90–S199": 2.8, "O146–S199": 1.67}, "broken_bonds_angstrom": {"Hf80–O142": 2.97, "Hf82–O146": 3.27}}]}}, {"charge": "+2", "formation_energy_eV": {"HSE06": -0.69, "HISS": -0.54, "r²SCAN": 0.43}, "in_HSE06": {"net_spin_moment_mu_B": 0, "atoms": [{"atom": "S199", "bonds_angstrom": {"O154": 1.754, "Hf66": 2.548}, "bond_angles_degrees": [65.3], "iao_charge": -0.02}, {"atom": "Hf49", "bonds_angstrom": {"O131": 1.994, "O96": 2.079, "O152": 2.1, "O109": 2.148, "O115": 2.166, "O134": 2.194}, "iao_charge": 1.61, "iao_charge_in_the_clean_stack": 1.61}, {"atom": "O189", "bonds_angstrom": {"H196": 0.958, "Hf82": 2.157, "Hf81": 2.169}, "bond_angles_degrees": [98.8, 121.5, 127.8], "iao_charge": -0.78, "iao_charge_in_the_clean_stack": -0.79}, {"atom": "Hf61", "bonds_angstrom": {"O123": 2.059, "O177": 2.06, "O182": 2.063, "O163": 2.065, "O147": 2.065, "O175": 2.169}, "iao_charge": 1.48, "iao_charge_in_the_clean_stack": 1.5}, {"atom": "O165", "bonds_angstrom": {"Hf90": 1.997, "Hf68": 2.021, "Hf66": 2.417}, "bond_angles_degrees": [88.0, 101.3, 127.7], "iao_charge": -0.77, "iao_charge_in_the_clean_stack": -0.78}, {"atom": "Hf76", "bonds_angstrom": {"O136": 1.946, "O117": 1.95, "O140": 1.991, "O135": 2.108, "O181": 2.148}, "iao_charge": 1.54, "iao_charge_in_the_clean_stack": 1.6}, {"atom": "O147", "bonds_angstrom": {"Hf61": 2.065, "Hf81": 2.164, "Hf90": 2.312}, "bond_angles_degrees": [97.6, 102.9, 153.5], "iao_charge": -0.82, "iao_charge_in_the_clean_stack": -0.76}, {"atom": "Hf82", "bonds_angstrom": {"O142": 2.041, "O103": 2.048, "O146": 2.067, "O131": 2.119, "O189": 2.157, "O125": 2.25}, "iao_charge": 1.61, "iao_charge_in_the_clean_stack": 1.57}], "new_bonds_angstrom": {"Hf66–O165": 2.42, "Hf66–S199": 2.55, "Hf90–O147": 2.31, "O154–S199": 1.75}, "broken_bonds_angstrom": {"Hf49–O189": 2.99, "Hf61–O165": 3.73, "Hf76–O147": 3.32, "Hf82–O136": 2.97}, "largest_move_of_a_host_atom_angstrom": {"within 5 Å": 1.78, "beyond": 1.38}, "included_correction_for_periodic_images_eV": 0.15, "near_atoms_angstrom": {"O165": [-0.56, 0.48, -0.86], "Hf66": [0.55, -1.36, -1.97], "Hf90": [0.58, 2.02, -1.42], "S199": [2.21, -1.31, -0.03], "O146": [-1.26, -2.06, -1.23], "S3": [0.91, -0.83, 2.52], "Hf68": [-2.29, -0.16, -1.71], "O133": [1.57, 0.46, -2.46], "S5": [-0.68, 1.91, 2.5], "O158": [2.6, 1.99, -0.69], "S31": [-2.28, -0.82, 2.51], "O184": [-0.89, -0.44, -3.35], "O154": [2.93, -1.62, -1.61], "O125": [-3.62, -1.0, -0.48], "O147": [-1.45, 3.08, -1.73], "Hf57": [3.64, 0.47, -1.55], "S11": [2.48, 1.91, 2.55], "O135": [1.14, -3.39, -2.07], "O140": [1.16, 3.88, -0.92], "O123": [0.31, 2.37, -3.42], "Hf82": [-3.09, -3.01, -1.33], "O177": [-3.06, 1.13, -3.13], "O103": [-3.14, -1.68, -2.88], "Hf61": [-1.72, 2.58, -3.72], "Hf76": [0.52, -5.27, -1.36], "O136": [-1.3, -5.29, -0.67], "O175": [-0.98, 1.37, -5.37], "Hf81": [-2.85, 4.7, -1.45], "O181": [2.6, -5.17, -0.82], "O142": [-2.93, -4.55, -2.66], "O131": [-5.19, -2.77, -1.49], "O189": [-3.89, -4.75, -0.33], "O163": [-3.1, 4.09, -3.5], "O117": [0.37, 5.33, -3.26], "H196": [-4.09, -4.85, 0.6], "O109": [5.11, -3.85, -0.55], "O182": [-1.1, 3.97, -5.12], "O115": [5.11, -2.89, -3.01], "O96": [-5.36, 4.76, -2.18], "O152": [4.67, -5.42, -2.34], "Hf49": [-6.23, -4.34, -2.15], "O134": [-6.07, -4.87, -4.27]}}, "change of HSE06's formation energy in a cell of twice the area, eV": -0.21, "higher_forms_without_the_electronic_search": {"HSE06": [{"eV_higher": 0.21, "net_spin_moment_mu_B": 0, "new_bonds_angstrom": {"S3–S199": 2.05, "Hf66–O165": 2.48, "Hf66–S199": 2.78, "Hf90–O147": 2.31}, "broken_bonds_angstrom": {"Hf49–O189": 3.04, "Hf61–O165": 3.71, "Hf76–O147": 3.28, "Hf82–O136": 3.04}}], "r²SCAN": [{"eV_higher": 0.13, "net_spin_moment_mu_B": 0, "new_bonds_angstrom": {"S3–S199": 2.08, "Hf66–O165": 2.59, "Hf66–S199": 2.76, "Hf90–O147": 2.39}, "broken_bonds_angstrom": {"Hf61–O165": 3.65, "Hf76–O147": 3.16}}, {"eV_higher": 0.3, "net_spin_moment_mu_B": 0, "new_bonds_angstrom": {"Hf49–O142": 2.55, "Hf50–O115": 2.31, "Hf57–O156": 2.21, "Hf57–S199": 2.65, "Hf58–O159": 2.43, "Hf66–O165": 2.31, "Hf66–S199": 2.6, "Hf72–O114": 2.21, "Hf87–O114": 2.6, "Hf90–O147": 2.53, "O154–S199": 1.63}, "broken_bonds_angstrom": {"Hf50–O151": 3.13, "Hf57–O154": 3.57, "Hf61–O165": 3.62, "Hf66–O154": 3.52, "Hf76–O147": 3.4, "Hf82–O125": 3.49}}, {"eV_higher": 0.59, "net_spin_moment_mu_B": 0, "new_bonds_angstrom": {"Hf66–S199": 2.77, "Hf90–O147": 2.48, "O165–S199": 1.78}, "broken_bonds_angstrom": {"Hf61–O165": 3.44, "Hf76–O147": 2.99}}, {"eV_higher": 0.73, "net_spin_moment_mu_B": 0, "new_bonds_angstrom": {"Hf49–O142": 2.25, "Hf90–S199": 2.91, "O146–S199": 1.75}, "broken_bonds_angstrom": {"Hf80–O142": 2.93, "Hf82–O146": 2.95}}, {"eV_higher": 0.8, "net_spin_moment_mu_B": 0, "new_bonds_angstrom": {"O146–S199": 1.8}}]}}, {"charge": "+1", "formation_energy_eV": {"HSE06": 1.36, "HISS": 1.67, "r²SCAN": 1.91}, "in_HSE06": {"net_spin_moment_mu_B": 1, "atoms": [{"atom": "S199", "bonds_angstrom": {"S3": 2.425, "Hf66": 2.692, "Hf90": 2.697, "Hf57": 2.899}, "bond_angles_degrees": [72.9, 74.8, 81.5, 128.0, 129.2, 146.0], "iao_charge": -0.44}, {"atom": "Hf57", "bonds_angstrom": {"O114": 1.966, "O185": 2.031, "O154": 2.039, "O158": 2.045, "O133": 2.26, "S199": 2.899}, "iao_charge": 1.52, "iao_charge_in_the_clean_stack": 1.56}, {"atom": "O150", "bonds_angstrom": {"Hf78": 2.053, "Hf71": 2.151, "Hf85": 2.175}, "bond_angles_degrees": [103.4, 109.3, 137.3], "iao_charge": -0.81, "iao_charge_in_the_clean_stack": -0.84}, {"atom": "Hf61", "bonds_angstrom": {"O182": 2.04, "O123": 2.049, "O177": 2.06, "O163": 2.096, "O147": 2.133, "O175": 2.239}, "iao_charge": 1.52, "iao_charge_in_the_clean_stack": 1.5}, {"atom": "O165", "bonds_angstrom": {"Hf68": 1.963, "Hf90": 1.974}, "bond_angles_degrees": [136.7], "iao_charge": -0.75, "iao_charge_in_the_clean_stack": -0.78}], "new_bonds_angstrom": {"S3–S199": 2.43, "Hf57–S199": 2.9, "Hf66–S199": 2.69, "Hf90–S199": 2.7}, "broken_bonds_angstrom": {"Hf57–O150": 2.89, "Hf61–O165": 2.89}, "largest_move_of_a_host_atom_angstrom": {"within 5 Å": 0.82, "beyond": 0.54}, "hirshfeld_spins": {"S199": 0.41, "S3": 0.16, "Mo1": 0.12}, "hyperfine_couplings_MHz": [{"atom": "S3", "isotope": "S-33", "isotropic": 274.4, "principal_values": [258.3, 265.0, 299.7]}, {"atom": "S199", "isotope": "S-33", "isotropic": 84.0, "principal_values": [35.4, 36.7, 179.9]}, {"atom": "O133", "isotope": "O-17", "isotropic": -16.3, "principal_values": [-31.0, -8.9, -8.9]}, {"atom": "Mo1", "isotope": "Mo-95", "isotropic": -15.4, "principal_values": [-24.2, -14.9, -7.1]}], "localised_orbitals": [{"eV": -0.72, "spin": "down", "filling": 1.0, "share_on_the_near_atoms": 0.62, "largest_shares": {"S199": 0.38, "O154": 0.06}}, {"eV": 0.45, "spin": "up", "filling": 1.0, "share_on_the_near_atoms": 0.6, "largest_shares": {"S199": 0.27, "S3": 0.16, "Mo1": 0.09}}, {"eV": 1.71, "spin": "down", "filling": 0.0, "share_on_the_near_atoms": 0.65, "largest_shares": {"S199": 0.33, "S3": 0.13, "Mo1": 0.08}}], "included_correction_for_periodic_images_eV": 0.02, "near_atoms_angstrom": {"S199": [1.38, -0.31, 0.28], "O165": [-1.03, 1.28, -1.05], "Hf90": [0.85, 1.84, -1.27], "O146": [-1.11, -1.89, -1.12], "Hf66": [0.74, -1.6, -1.99], "S3": [0.63, -0.73, 2.55], "Hf68": [-2.19, -0.16, -1.73], "O133": [1.63, 0.29, -2.45], "S5": [-0.94, 2.0, 2.51], "O184": [-0.77, -0.53, -3.31], "O158": [2.95, 1.87, -0.82], "S31": [-2.53, -0.73, 2.54], "O125": [-3.52, -1.02, -0.49], "O154": [2.89, -1.82, -1.62], "S11": [2.22, 2.0, 2.52], "Hf57": [3.66, 0.06, -1.47], "O140": [1.31, 3.71, -0.79], "O123": [0.47, 2.34, -3.27], "O177": [-2.93, 1.16, -3.17], "O147": [-1.17, 3.91, -1.89], "Hf61": [-1.54, 2.63, -3.55], "O114": [5.25, -0.74, -0.65], "Hf85": [3.48, 3.84, -1.29], "O185": [4.29, 0.29, -3.39], "O175": [-0.85, 1.37, -5.27], "O150": [4.96, 2.54, -2.2], "O163": [-3.08, 4.05, -3.53], "Hf71": [4.2, 2.23, -4.19], "O182": [-1.01, 3.92, -5.05], "Hf78": [-5.9, 2.86, -1.32]}}, "change of HSE06's formation energy in a cell of twice the area, eV": -0.01, "higher_forms_without_the_electronic_search": {"r²SCAN": [{"eV_higher": 0.13, "net_spin_moment_mu_B": 1, "new_bonds_angstrom": {"S3–S199": 2.44, "Hf57–S199": 2.91, "Hf66–S199": 2.67, "Hf90–S199": 2.7}, "broken_bonds_angstrom": {"Hf61–O165": 2.85}}, {"eV_higher": 0.26, "net_spin_moment_mu_B": 1, "new_bonds_angstrom": {"S3–S199": 2.51, "Hf66–S199": 2.71, "Hf90–S199": 2.58}}, {"eV_higher": 0.44, "net_spin_moment_mu_B": 1, "new_bonds_angstrom": {"Hf66–S199": 2.6, "Hf68–S199": 2.76, "Hf90–S199": 2.65}}]}}, {"charge": "0", "formation_energy_eV": {"HSE06": 2.29, "HISS": 2.64, "r²SCAN": 2.65}, "in_HSE06": {"net_spin_moment_mu_B": 0, "atoms": [{"atom": "S199", "bonds_angstrom": {"Hf90": 2.476, "Hf66": 2.581, "Hf68": 2.717}, "bond_angles_degrees": [73.3, 83.5, 86.2], "iao_charge": -0.58}], "new_bonds_angstrom": {"Hf66–S199": 2.58, "Hf68–S199": 2.72, "Hf90–S199": 2.48}, "largest_move_of_a_host_atom_angstrom": {"within 5 Å": 0.29, "beyond": 0.27}, "localised_orbitals": [{"eV": -0.21, "spin": "both", "filling": 1.0, "share_on_the_near_atoms": 0.59, "largest_shares": {"S199": 0.3, "O146": 0.15}}, {"eV": -0.05, "spin": "both", "filling": 1.0, "share_on_the_near_atoms": 0.51, "largest_shares": {"S199": 0.29, "O165": 0.07, "S3": 0.06}}], "included_correction_for_periodic_images_eV": -0.01, "near_atoms_angstrom": {"S199": [0.0, 0.0, 0.0], "Hf90": [0.69, 1.93, -1.39], "Hf66": [0.7, -1.47, -2.0], "Hf68": [-2.12, -0.06, -1.7], "O146": [-1.2, -2.03, -1.38], "O165": [-1.37, 1.87, -1.58], "S3": [0.9, -0.97, 2.62], "O133": [1.63, 0.44, -2.52], "S5": [-0.69, 1.8, 2.56], "O158": [2.73, 1.92, -0.69], "O184": [-0.82, -0.39, -3.33], "O154": [2.78, -1.63, -1.44], "S31": [-2.29, -0.95, 2.55], "O125": [-3.54, -0.92, -0.51], "Hf57": [3.64, 0.3, -1.57], "S11": [2.44, 1.78, 2.58], "O140": [1.11, 3.82, -0.85]}}, "change of HSE06's formation energy in a cell of twice the area, eV": 0.01, "higher_forms_without_the_electronic_search": {"HSE06": [{"eV_higher": 0.08, "net_spin_moment_mu_B": 0, "new_bonds_angstrom": {"Hf57–S199": 2.66, "Hf66–S199": 2.59, "Hf90–S199": 2.58}, "broken_bonds_angstrom": {"Hf49–O189": 2.96, "Hf57–O150": 3.1}}], "r²SCAN": [{"eV_higher": 0.18, "net_spin_moment_mu_B": 0, "new_bonds_angstrom": {"Hf57–S199": 2.68, "Hf66–S199": 2.57, "Hf90–S199": 2.58}, "broken_bonds_angstrom": {"Hf49–O189": 2.84, "Hf57–O150": 3.05}}]}}], "to_add_to_HSE06's_formation_energies_eV": {"with S from monolayer MoS₂ that is in equilibrium with the element Mo": 1.45, "with O from amorphous HfO₂ that is in equilibrium with the element Hf": -5.25}, "agreement_of_the_functionals": {"formation_energies_of_one_sign": "4 of 6"}, "run_times": ["r²SCAN relaxation in our DFT code, 23 runs (198 atoms): 98 to 1,431 s each on 16 vCPUs (AMD EPYC, AMD EPYC 9755, Intel Xeon, Intel Xeon 6975P-C).", "search of the defect's forms with the learned potential PET-MAD, 2 runs (198 atoms): 265 to 266 s each on 16 vCPUs (AMD EPYC).", "r²SCAN single point with a search for lower states in our DFT code, 6 runs (198 atoms): 306 to 1,828 s each on 16 vCPUs (AMD EPYC, Intel Xeon).", "r²SCAN rough single points on the proposed forms in our DFT code, 4 runs (198 atoms): 41 to 219 s each on 16 vCPUs (AMD EPYC, Intel Xeon).", "relaxations with a learned potential, and not DFT, 11 runs (198 atoms): 6 to 12 s each on one shared H100.", "r²SCAN relaxation in our DFT code, 23 runs (198 atoms): 14 to 39 s each on one H100.", "r²SCAN single point with a search for lower states in our DFT code, 4 runs (198 atoms): 16 to 30 s each on one H100.", "HSE06 relaxation in our DFT code (198 atoms): 648 s on 16 vCPUs (AMD EPYC).", "HSE06 single point with a search for lower states in our DFT code (198 atoms): 58 s on one H200.", "HSE06 relaxation in our DFT code, 15 runs (198 to 396 atoms): 22 to 168 s each on one H100.", "HSE06 single point with a search for lower states in our DFT code, 9 runs (198 atoms): 56 to 67 s each on one H100.", "HISS single point with a search for lower states in our DFT code, 7 runs (198 atoms): 74 to 95 s each on one H100.", "TASK single point with a search for lower states in our DFT code, 6 runs (198 atoms): 19 to 42 s each on one H100.", "TASK single point with a search for lower states in our DFT code (198 atoms): 451 s on 16 vCPUs (AMD EPYC).", "HSE06 relaxation in our DFT code (396 atoms): 50 s on one H200."]}